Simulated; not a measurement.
{"formula": "YPS", "space_group": "Pnma", "property": "lattice thermal conductivity", "of": {"temperature_K": 300}, "method": {"name": "the phonons' Boltzmann equation with three-phonon, four-phonon and isotope scattering, and wave-like tunnelling between branches, on forces from r²SCAN", "program": "The DFT code, phono3py 4.13 and FourPhonon 1.3, with our own scripts for the force constants", "known_error": "In our test of r²SCAN near 300 K on 44 crystals that are bonded in three dimensions, it lay typically 13% above single crystals' measured values and 50% above polycrystals', and one in ten was off by a factor of 2."}, "notes": ["The crystal is taken as perfectly ordered, and any mixing of its elements on one kind of site, as in a solid solution, would usually lower the conductivity, and greatly if their masses differ widely.", "The conductivity is a mean over directions, for the perfect lattice as it is at 0 K, whether or not that survives to this temperature.", "The force constants were fitted to the forces in 58 randomly displaced supercells, with Born charges found by perturbation theory with r²SCAN.", "The strongest bonds set the cubic forces' share, which says little of a loosely held atom.", "The carriers' medians are weighted by the heat that each mode carries, and that of the free path needn't be the product of the other two. These medians follow whichever modes still carry the heat, so more scattering can raise them.", "The carriers' speed along a direction is only its part that way, and the figures that name no direction are of the mean.", "Branches are counted from the lowest at each wavevector.", "The phonons' mesh has 243 wavevectors, and a listed mode's share of the heat is that of all its equivalent wavevectors together. The modes nearest Γ also stand for the longer waves that the mesh misses, so their shares, and those of the lowest frequencies, depend on the mesh.", "Tunnelling between branches is in the conductivity, and is left out of the shares of the heat and of the medians.", "The grains' walls are taken to scatter every phonon. The values by axis within one grain have the bulk crystal's tunnelling.", "An element's sites are numbered in the order in which the structure lists them.", "Wavevectors q are in the reciprocal axes of the conventional cell."], "structure": {"cell": {"a": 5.378, "b": 5.335, "c": 16.744}, "sites": [["Y", "4c", 0.0124, 0.25, 0.147], ["Y", "4c", 0.4855, 0.25, 0.8619], ["P", "8d", 0.2043, 0.5386, 0.9972], ["S", "4c", 0.0089, 0.25, 0.3162], ["S", "4c", 0.4867, 0.25, 0.6888]], "relaxed_in": "r²SCAN", "starting_structure": "a calculated one from the Materials Project"}, "values": {"conductivity_W_per_m_K": 6.5, "conductivity_by_axis_W_per_m_K": {"a": 7.1, "b": 8.8, "c": 3.6}, "isotopically_pure_conductivity_W_per_m_K": 6.5, "conductivity_in_100_nm_grains_W_per_m_K": 4.7, "conductivity_by_axis_within_one_100_nm_grain_W_per_m_K": {"a": 5.2, "b": 6.6, "c": 2.4}, "frequency_below_which_heat_is_carried_in_100_nm_grains_cm-1": {"50%": 96, "90%": 187}, "percent_of_heat_by_the_lowest_three_branches_in_100_nm_grains": 35, "lattice_thermal_diffusivity_mm2_per_s": 3.5, "isochoric_heat_capacity_MJ_per_m3_K": 1.86, "heat_carriers": {"median_free_path_nm": 26, "median_speed_km_per_s": 3.0, "median_lifetime_ps": 8.2, "percent_of_heat_capacity_that_carries_half_the_heat": 2.2}, "heat_carriers_along_the_best_direction": {"median_speed_km_per_s": 2.2, "median_lifetime_ps": 7.2, "percent_of_heat_capacity_that_carries_half_the_heat": 2.1}, "heat_carriers_along_the_worst_direction": {"median_speed_km_per_s": 2.3, "median_lifetime_ps": 12, "percent_of_heat_capacity_that_carries_half_the_heat": 0.39}, "frequency_below_which_heat_is_carried_cm-1": {"50%": 83, "90%": 180}, "percent_of_heat_by_frequency_cm-1": {"0 to 25": 8, "25 to 50": 15, "50 to 75": 21, "75 to 100": 20, "100 to 125": 8, "125 to 150": 6, "150 to 175": 11, "175 to 200": 7, "200 to 225": 1, "over 225": 4}, "percent_of_heat_by_branch": {"1": 16, "2": 17, "3": 11, "4": 5, "5": 8, "6": 6, "7 to 72": 37}, "modes_that_carry_the_most_heat": [{"branch": 5, "at": "q = (1/9, 1/9, 1/3)", "equivalent_wavevectors": 8, "frequency_cm-1": 68, "speed_km_per_s": 5.3, "lifetime_ps": 15, "percent_of_heat": 2.7}, {"branch": 3, "at": "q = (1/9, 1/9, 0)", "equivalent_wavevectors": 4, "frequency_cm-1": 58, "speed_km_per_s": 5.7, "lifetime_ps": 19, "percent_of_heat": 2.2}, {"branch": 2, "at": "q = (1/9, 0, 0)", "equivalent_wavevectors": 2, "frequency_cm-1": 23, "speed_km_per_s": 3.3, "lifetime_ps": 85, "percent_of_heat": 1.9}, {"branch": 2, "at": "q = (0, 1/9, 0)", "equivalent_wavevectors": 2, "frequency_cm-1": 23, "speed_km_per_s": 3.3, "lifetime_ps": 72, "percent_of_heat": 1.7}, {"branch": 5, "at": "q = (0, 1/9, 1/3)", "equivalent_wavevectors": 4, "frequency_cm-1": 58, "speed_km_per_s": 5.6, "lifetime_ps": 15, "percent_of_heat": 1.7}, {"branch": 5, "at": "q = (1/9, 0, 1/3)", "equivalent_wavevectors": 4, "frequency_cm-1": 57, "speed_km_per_s": 5.4, "lifetime_ps": 14, "percent_of_heat": 1.5}, {"branch": 1, "at": "q = (1/9, 1/9, 1/3)", "equivalent_wavevectors": 8, "frequency_cm-1": 42, "speed_km_per_s": 3.5, "lifetime_ps": 18, "percent_of_heat": 1.4}, {"branch": 2, "at": "q = (0, 0, 1/3)", "equivalent_wavevectors": 2, "frequency_cm-1": 22, "speed_km_per_s": 3.2, "lifetime_ps": 62, "percent_of_heat": 1.3}], "heat_capacity_weighted_anharmonic_linewidth_percent_of_frequency": 0.94, "cubic_forces_at_classical_thermal_displacements_percent_of_harmonic": 17, "four_phonon_percent_of_heat_carrying_phonons_scattering": 5, "tunnelling_percent_of_conductivity": 3}, "ground_state": {"method": "r²SCAN", "program": "dft", "energy_above_hull_meV_per_atom": 0, "magnetic_order": "none"}, "notes_on_the_results": {"notes": ["The conductivity would be 5% higher without four-phonon scattering, and 1% lower in the relaxation-time approximation.", "Our own correction for the longest sound waves, which phono3py's mesh samples poorly, gives 10% of the conductivity.", "Tunnelling isn't calculated again for the mean values without four-phonon scattering, with one isotope of each element and in grains, but is held at 0.22 W/(m K).", "By the fitted force constants, the lowest optical mode at Γ is 55 cm⁻¹, moving the atoms mostly along b, with 73% of its kinetic energy on Y (37% on Y1 and 37% on Y2) and 26% on S (13% on S1 and 13% on S2); and the lowest mode of the waves that double the cell, at q = (0, 0, 1/2), is 32 cm⁻¹, moving the atoms mostly along a, with 61% of its kinetic energy on Y (31% on Y2 and 30% on Y1), 21% on S (11% on S2 and 10% on S1) and 18% on P. Under 40 cm⁻¹ the fit can be off by tens of cm⁻¹, and can hide a weak instability.", "A separate calculation of its harmonic spectrum, by frozen waves, found no imaginary mode at its own wavevectors.", "The remaining notes are on the crystal's structure and ground state.", "At its size, the gap in r²SCAN is typically 20 to 40% too narrow, by our tests, and can be under half the real one."]}, "run_times": {"this_property": ["Drawing of randomly displaced supercells: 2 s on 4 vCPUs (AMD EPYC).", "r²SCAN single point, 62 runs: from 10 s (72 atoms, 6 k-points) to 67 s (120 atoms, 2×2×2 k-mesh) on 16 vCPUs (AMD EPYC), summing to 23 min.", "r²SCAN DFPT permittivity and Born charges with their ground state (24 atoms, 100 k-points, 243-point k-mesh for the density and further k-points of its own for the field's response): 5.3 min on 16 vCPUs (AMD EPYC).", "phono3py and FourPhonon, phonon Boltzmann transport with three-phonon scattering and randomly sampled four-phonon processes, after a fit of force constants to given forces (24 atoms, 243 three-phonon q-points): 6.0 min on 16 vCPUs (Intel Xeon).", "Together these used 9.1 vCPU-hours."]}}